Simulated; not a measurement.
{"material": "amorphous Si₅₄K₃₀B₈Na₈ oxide", "nominal_atomic_percent": {"B": 3.35, "K": 12.55, "Na": 3.35, "O": 58.16, "Si": 22.59}, "how_its_cells_were_made": "The learned potential PET-MAD-S 1.6 cooled 6 melts of about 99 atoms (starting temperature 3800 to 4500 K) at 100 to 120 K/ps, with its pressure corrected to DFT's, to 45% of their starting temperature, and then to 300 K in a few ps. VASP, in r²SCAN+rVV10 without spin, then relaxed each glass's atoms and volume at 0 K. Springs kept the hot anions from pairing. So fast a quench leaves more disorder than a real glass has, and the composition may really crystallise or unmix.", "cell": "Number 5 of 6. One cell's values scatter about the glass's.", "atoms_in_the_cell": {"B": 4, "K": 12, "Na": 4, "O": 58, "Si": 22}, "structure": {"method": "A learned potential's quench, last relaxed in r²SCAN+rVV10 by our DFT code.", "cubic_cell_side_angstrom": 11.513, "positions_angstrom": {"B": [[11.42, 10.8, 8.57], [3.53, 3.02, 5.68], [5.72, 7.66, 10.69], [4.25, 11.16, 7.34]], "K": [[3.73, 8.32, 6.1], [4.19, 6.89, 2.51], [2.64, 8.84, 9.76], [7.19, 8.29, 8.05], [2.21, 5.35, 10.93], [1.11, 6.02, 4.93], [1.45, 2.46, 2.36], [5.86, 10.83, 9.82], [4.02, 5.44, 7.99], [7.05, 4.82, 10.4], [10.95, 6.58, 8.78], [10.44, 2.48, 10.82]], "Na": [[11.42, 10.61, 1.48], [2.77, 9.87, 2.09], [7.74, 11.28, 5.93], [8.79, 7.29, 0.5]], "O": [[8.03, 10.8, 8.14], [7.12, 1.08, 1.35], [4.01, 3.82, 10.06], [0.48, 1.19, 5.14], [0.33, 4.1, 0.74], [1.22, 11.13, 8.9], [10.26, 5.38, 2.52], [3.22, 1.17, 9.76], [9.72, 0.36, 1.12], [5.46, 10.49, 2.03], [8.92, 6.68, 7.23], [6.62, 7.44, 4.82], [4.5, 1.77, 2.05], [4.73, 7.14, 9.95], [1.68, 6.89, 2.5], [4.79, 0.33, 4.21], [11.14, 8.33, 5.36], [1.33, 4.85, 8.35], [11.13, 9.98, 7.53], [1.28, 8.92, 0.73], [6.09, 2.63, 3.88], [8.17, 0.56, 10.49], [7.63, 10.14, 0.58], [6.94, 8.29, 2.31], [9.39, 5.21, 5.01], [1.3, 2.15, 8.22], [1.44, 8.05, 7.25], [6.95, 5.2, 6.06], [11.5, 3.48, 6.45], [10.71, 10.59, 4.15], [6.64, 10.0, 4.32], [8.86, 8.68, 4.13], [4.46, 5.93, 5.3], [1.48, 11.4, 3.05], [5.43, 0.24, 6.83], [7.05, 7.44, 10.65], [7.19, 2.06, 6.67], [3.14, 0.53, 7.24], [10.99, 8.44, 2.62], [11.28, 6.76, 0.59], [9.12, 1.76, 8.47], [4.72, 2.84, 6.33], [5.32, 1.73, 11.13], [5.31, 8.71, 0.18], [10.44, 11.29, 9.39], [4.26, 10.01, 7.95], [8.37, 3.62, 3.13], [6.3, 3.54, 1.43], [2.5, 3.62, 6.3], [4.09, 9.24, 3.82], [6.29, 5.26, 3.46], [9.4, 5.05, 11.5], [8.83, 4.05, 7.35], [1.37, 10.24, 5.56], [3.45, 2.63, 4.36], [10.83, 3.25, 3.96], [5.5, 2.08, 8.7], [9.54, 1.89, 5.86]], "Si": [[5.67, 1.81, 7.13], [0.71, 11.23, 4.42], [9.7, 4.4, 3.64], [4.41, 2.33, 9.91], [5.99, 5.91, 4.96], [6.79, 3.8, 2.98], [0.58, 9.11, 6.48], [5.83, 2.0, 1.09], [6.35, 9.39, 1.22], [8.55, 5.4, 6.42], [5.16, 10.37, 3.64], [8.27, 0.17, 0.58], [7.29, 8.56, 3.9], [10.71, 5.21, 0.9], [1.29, 3.59, 7.44], [4.7, 1.83, 3.66], [10.45, 8.98, 4.04], [8.89, 0.23, 9.06], [0.67, 7.73, 1.62], [2.21, 0.85, 8.52], [8.68, 2.48, 7.11], [10.99, 2.42, 5.35]]}}, "density": {"method": "The volume that VASP's r²SCAN+rVV10 gave after the learned potential's quench.", "known_error": "It was 4% from the measured density (root mean square) in 45 oxide glasses and dense films.", "g_per_cm3": 2.34}, "thermal_conductivity": {"method": "Calculated by the harmonic theory of Allen and Feldman, in r²SCAN+rVV10 without spin, by our plane-wave PAW DFT code. That relaxed the cell's atoms again at its volume, to 0.003 eV/Å, and found its force constants by perturbation theory, at 500 eV and Γ. They were interpolated to 4×4×4 wavevectors, with the long-ranged forces of the Born charges. A mode's diffusivity sums its couplings to the others by the heat flux, and we gave that sum's delta function a Gaussian's standard deviation of 1.3 meV, which is four spacings of the lower half of the modes. The modes have Bose–Einstein statistics, and the structure is frozen at every temperature. Anharmonicity, the long free paths of sound waves, any electrons' heat and a film's interfaces are left out.", "known_error": "It usually reads low, and it failed its check on films. For about 55 bulk oxide glasses at room temperature, it gave a median 0.8 of the measured value, and 0.65 to 1.1 for eight in ten. About a quarter of those were measured as diffusivities, which we multiplied by our own heat capacities. For 19 oxide and nitride films the median was 0.8 too, but that range was 0.5 to 1.6, and it predicted the changes between one laboratory's films no better than assuming none. In–Zn and In–Ga–Zn oxides read 0.45 to 0.75, and no oxide of Hf or Zr could be checked. Other temperatures are nearly unchecked, and the cold values can be much lower still, as Si₃N₄'s was at 100 K.", "cautions": ["Some of these results are doubtful; see the notes after them."], "at_300_k_w_per_m_k": 0.639, "along_x_y_and_z_at_300_k_w_per_m_k": [0.673, 0.598, 0.648], "by_temperature_w_per_m_k": {"100 K": 0.389, "150 K": 0.49, "200 K": 0.557, "250 K": 0.604, "300 K": 0.639, "400 K": 0.689, "500 K": 0.72, "600 K": 0.741}, "notes_on_the_results": {"cautions": ["In this cell, some interpolated modes away from Γ are imaginary, and are left out."]}}, "dielectric_response": {"method": "Perturbation theory in r²SCAN+rVV10 by our DFT code, on a shifted 2×2×2 mesh, with the ions' part from the harmonic modes at Γ. One soft mode can dominate that part in a cell.", "known_error": "These weren't themselves checked against measurements. In 356 oxide cells both constants were a median 2% above those of a method in VASP, whose static constant erred by about 25% against measured oxides. That one was 1.6 to 1.8 times too high for five of nine films with much La or Zr, and only 0.4 to 0.6 of the four highest measured constants, those of Nb₂O₅, SrTa₂O₆, LaLuO₃ and a bismuth borate.", "electronic_dielectric_constant": 2.24, "static_dielectric_constant": 8.84, "mean_born_charges_e": {"B": 2.04, "K": 1.17, "Na": 1.05, "O": -1.6, "Si": 3.03}}, "run_times": ["r²SCAN+rVV10 relaxation, perturbation theory with a field and Allen–Feldman sums in our DFT code (100 atoms): 635 s on 16 vCPUs (AMD EPYC)."]}